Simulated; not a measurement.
{"formula": "AgZn4Ga", "space_group": "C2/c", "property": "Bader charges", "method": {"name": "r²SCAN, with Bader's analysis of the density", "program": "our DFT code", "known_error": "In our tests on over 100 crystals, our DFT code's and VASP's mean charges of an element differed by 0.01 e in the median, and by about 0.3 e at most, in perchlorates, where our DFT code's match a calculation with all the electrons."}, "notes": ["A Bader charge is not an oxidation state: in a salt it's usually smaller, and in an alloy it also counts how the atoms share the space.", "Our own script averages the atoms' charges, and gives any maximum of the density on a bond between two like atoms of a non-metal or metalloid to those atoms.", "Electrons between the atoms, as in an electride, count as an atom's unless the density has a maximum there."], "values": {"mean_charges_e": {"Ag": -0.33, "Zn": 0.09, "Ga": -0.02}, "mean_basin_volumes_Å3": {"Ag": 18.5, "Zn": 15.0, "Ga": 16.7}}, "structure": {"cell": {"a": 5.529, "b": 13.133, "c": 5.358, "beta": 102.25}, "sites": [["Ag", "4e", 0, 0.1503, 0.25], ["Zn", "8f", 0.2466, 0.4964, 0.9857], ["Zn", "8f", 0.2454, 0.3286, 0.2541], ["Ga", "4e", 0, 0.6592, 0.25]], "relaxed_in": "r²SCAN", "starting_structure": "a calculated one from the Alexandria database"}, "ground_state": {"method": "r²SCAN", "program": "our DFT code", "energy_above_hull_meV_per_atom": 103, "magnetic_order": "none"}, "run_times": {"this_property": ["Our DFT code, r²SCAN single point with Bader charges (12 atoms, 480 k-points): 22 s on 16 vCPUs (Intel Xeon)."]}}